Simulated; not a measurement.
{"formula": "Ga3O3(PO4)", "space_group": "R3m", "property": "surface energy and band edges", "of": {"face": "(1 1 -2 0)", "terminations": ["half a plane of O, with GaO at 0.25 Å beneath it as cut", "half a plane of O, with GaO3P at 1.27 Å beneath it as cut"]}, "method": {"name": "r²SCAN on a slab", "program": "dft"}, "notes": ["The cut leaves half of one plane on each side, and a face that ends in a whole plane can have very different values.", "The cut breaks 11.4 Ga–O (1.87 to 2.14 Å) and 1.6 P–O (1.52 Å) bonds per nm², for the two new faces together.", "The slab's two sides differ, so its energy and stress are their means, and any pair of numbers is in the order of the terminations.", "The slab is bare and stoichiometric. A learned potential (PET-OMat) chose its cut.", "The remaining notes are on the crystal's structure and ground state.", "The gap in r²SCAN is typically 20 to 30% too narrow, by our tests."], "caution": "Some of these results are doubtful; see the notes after them.", "structure": {"cell": {"a": 7.904, "c": 6.739}, "sites": [["Ga", "9b", 0.1299, 0.8701, 0], ["P", "3a", 0, 0, 0.5894], ["O", "3a", 0, 0, 0.8238], ["O", "9b", 0.207, 0.793, 0.772], ["O", "9b", 0.2265, 0.7735, 0.1965]], "relaxed_in": "r²SCAN", "starting_structure": "a measured one from the Crystallography Open Database", "slab": {"atoms": 110, "thickness_A": 19.8, "surface_cell": {"a": 6.74, "b": 9.4, "gamma": 76.2}}}, "values": {"mean_surface_energy_J_per_m2": null, "ionisation_energy_eV": null, "electron_affinity_eV": null}, "ground_state": {"method": "r²SCAN", "program": "dft", "energy_above_hull_meV_per_atom": 0, "magnetic_order": "none"}, "notes_on_the_results": {"notes": ["As cut, the slab has an electric field inside, from a polar cut or from charge that passes between its sides, and it wasn't relaxed. Another termination of this face needn't have one. Such a field tilts a slab's levels, and makes its energy depend on its thickness. So its figures are unreliable, and none is given as a value."], "on_the_method": {"known_error": "None applies, since it gives no value."}}, "run_times": {"this_property": ["The learned potential PET-OMat, first guess at the structure, which DFT may not use (11 atoms): 14 s on 4 vCPUs (Intel Xeon).", "The learned potential PET-OMat, screening and relaxations of candidate slabs, 5 runs (at most 128 atoms): from 1.7 min (1 face) to 7.7 min (13 faces) on 16 vCPUs, summing to 19 min.", "r²SCAN single point, 21 runs: from 24 s (55 atoms, 16 k-points, cell with vacuum) to 9.8 min (132 atoms, 45 k-points, cell with vacuum) on 16 vCPUs (AMD EPYC), summing to 50 min.", "r²SCAN single point, 9 runs: from 13 s (11 atoms, 96 k-points) to 31 s (22 atoms, 63 k-points) on 4 vCPUs, summing to 2.9 min.", "r²SCAN relaxation in a fixed cell (33 atoms, 12 k-points, cell with vacuum, 6 steps): 2.0 min on 4 vCPUs (Intel Xeon Platinum 8488C).", "r²SCAN relaxation in a fixed cell (55 atoms, 12 k-points, cell with vacuum, 6 steps): 35 s on 16 vCPUs (AMD EPYC).", "r²SCAN single point with band energies (55 atoms, 16 k-points, bands at 29 k-points, cell with vacuum): 55 s on 16 vCPUs (AMD EPYC).", "r²SCAN single point with band energies, 2 runs (11 atoms, bands at 1 k-point): 7 s (4×4×4 k-mesh) and 8 s (54 k-points) on 4 vCPUs (AMD EPYC).", "HSE06 single point with band energies (11 atoms, 54 k-points, bands at 3 k-points): 10 s on 16 vCPUs (AMD EPYC).", "HSE06 single point (33 atoms, 6 k-points, cell with vacuum): 2.8 min on 16 vCPUs (AMD EPYC).", "Together these used 20 vCPU-hours.", "These runs were for 8 cuts of its faces together."]}}